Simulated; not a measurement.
{"formula": "GdCu(SeO3)2Cl", "space_group": "P-1", "property": "effective masses", "method": {"name": "r²SCAN without spin–orbit coupling or phonons, as the bare bands' conductivity masses, averaged over each edge's carriers at 300 K", "program": "The DFT code and BoltzTraP2 26.3.1"}, "notes": ["A carrier's mass is the harmonic mean over directions.", "The distance to the next band is the least at one k-point, among the states within 0.1 eV of the edge.", "A density-of-states mass is that of one band with both spins which would hold as many carriers.", "Spin–orbit coupling on its heavy atoms can change the masses markedly.", "The moments are held in their order, which a real crystal may have lost at 300 K. Another order, even of nearly the same energy, can halve or double a heavy mass.", "Values are capped at 50 mₑ. A heavier mass is only rough, and the interpolation's noise can make it far too light.", "Coordinates of k are in the reciprocal axes of the conventional cell.", "The remaining notes are on the crystal's structure and ground state.", "r²SCAN binds monovalent Cu in oxides too weakly against divalent Cu and the metal, by about 0.1 eV for each Cu atom in our test against measurement. So it makes Cu₂O unstable against CuO and Cu, though the real one is stable. r²SCAN binds monovalent Cu in halides too weakly against divalent Cu and the metal, by 0.3 to 0.5 eV for each Cu atom in our tests against measurement. So it makes the real CuCl, CuBr and CuI unstable, and halides with less Cu too stable.", "r²SCAN can choose the wrong magnetic order, or give one to a crystal that really has none."], "caution": "Some of these results are doubtful; see the notes after them.", "values": {"electron_mass_mₑ": "over 50", "electron_masses_by_direction_mₑ": {"at 24° from the normal to the bc plane": "over 50", "at 18° from c": "over 50", "at 18° from [11−1]": "over 50"}, "electron_density_of_states_mass_mₑ": 13, "effective_density_of_conduction_states_at_300_K_per_cm3": 1.2e+21, "conduction_bottom_at": "Γ", "distance_to_the_next_conduction_band_of_its_spin_eV": 0.0, "distance_to_the_conduction_bottom_of_the_other_spin_eV": 0.1, "hole_mass_mₑ": 39, "hole_masses_by_direction_mₑ": {"at 11° from c": 23, "at 15° from a": "over 50", "at 13° from the normal to the ac plane": "over 50"}, "hole_density_of_states_mass_mₑ": 14, "effective_density_of_valence_states_at_300_K_per_cm3": 1.3e+21, "valence_top_at": "zone-boundary point k = (0, 0.5, 0)", "distance_to_the_next_valence_band_of_its_spin_eV": 0.0, "distance_to_the_valence_top_of_the_other_spin_eV": 0.02}, "structure": {"cell": {"a": 7.024, "b": 9.22, "c": 12.02, "alpha": 70.35, "beta": 72.91, "gamma": 70.5}, "sites": [["Gd", "2i", 0.2337, 0.1125, 0.4295], ["Gd", "2i", 0.2482, 0.4152, 0.086], ["Cu", "2i", 0.0764, 0.6477, 0.3473], ["Cu", "2i", 0.4205, 0.8768, 0.1608], ["Se", "2i", 0.0337, 0.9072, 0.7481], ["Se", "2i", 0.0834, 0.2367, 0.9025], ["Se", "2i", 0.442, 0.2349, 0.5926], ["Se", "2i", 0.469, 0.5684, 0.7474], ["Cl", "2i", 0.1061, 0.6222, 0.539], ["Cl", "2i", 0.4362, 0.8538, 0.9696], ["O", "2i", 0.0169, 0.3533, 0.0003], ["O", "2i", 0.0093, -0.0002, 0.6021], ["O", "2i", 0.0687, 0.6205, 0.1939], ["O", "2i", 0.1094, 0.2197, 0.2353], ["O", "2i", 0.1285, 0.9621, 0.1734], ["O", "2i", 0.1998, 0.2073, 0.619], ["O", "2i", 0.3143, 0.2719, 0.8256], ["O", "2i", 0.3634, 0.32, 0.2771], ["O", "2i", 0.3718, 0.5871, 0.3068], ["O", "2i", 0.4368, 0.9271, 0.306], ["O", "2i", 0.4576, 0.8562, 0.5227], ["O", "2i", 0.4566, 0.5073, 0.9003]], "relaxed_in": "r²SCAN", "starting_structure": "a measured one from the Crystallography Open Database"}, "ground_state": {"method": "r²SCAN", "program": "dft", "energy_above_hull_meV_per_atom": 2, "magnetic_order": "ferrimagnetic", "kind_of_order_is_decided_in_this_method": false}, "notes_on_the_results": {"notes": ["Electrons, whose edge lies at Γ: 80 mₑ at 24° from the normal to the bc plane, 130 at 18° from c and 430 at 18° from [11−1], with a harmonic mean of 130. Their density-of-states mass, that of one band with both spins which would hold as many carriers as all their valleys do, is 13.0 mₑ. At the edge's own wavevector, the next band of its spin lies 0.04 eV higher. Among the states within 0.1 eV of the edge, that vertical distance falls to zero. The other spin's edge lies about 0.10 eV higher.", "Holes, whose edge lies at the zone-boundary point k = (0, 0.5, 0): 23.1 mₑ at 11° from c, 57 at 15° from a and 64 at 13° from the normal to the ac plane, with a harmonic mean of 39.3. Their density-of-states mass, that of one band with both spins which would hold as many carriers as all their valleys do, is 14.2 mₑ. At the edge's own wavevector, the next band of its spin lies 0.13 eV lower. Among the states within 0.1 eV of the edge, that vertical distance falls to zero. The other spin's edge lies about 0.02 eV lower.", "The gap of these bands, 1.61 eV, is well under HSE06's, 3.65, but HSE06 can overstate the gaps of such compounds, so either may be the nearer.", "A check of the slopes at some points suggests that the interpolation makes the holes about 12% too heavy.", "The remaining notes are on the crystal's structure and ground state.", "The magnetic order is undecided, since the lowest states are too close to rank with confidence. Its opposed Gd and Cu moments are equal, as in an antiferromagnet, and it counts as ferrimagnetic only because no symmetry relates their sites.", "Without a U, the gap in r²SCAN of a compound with moments on an open d shell can be several times too narrow."], "on_the_method": {"known_error": "We have no test on magnets or on bands as narrow as its electrons' and holes', whose masses depend strongly on the functional, and whose real carriers often hop as small polarons."}}, "run_times": {"this_property": ["r²SCAN single point with band energies, 7 runs (44 atoms, 80 k-points, spin-polarised): from 82 s (bands at 1 k-point) to 4.8 min (bands at 160 k-points) on 16 vCPUs (AMD EPYC), summing to 23 min.", "BoltzTraP2, band interpolation and Boltzmann transport (44 atoms, 15 bands, 167 irreducible k-points): 5 s on 4 vCPUs (AMD EPYC).", "Together these used 6.2 vCPU-hours."]}}